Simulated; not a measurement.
{"formula": "C10H20N2O6", "space_group": "P2_1/c", "property": "spin–orbit splittings at the band edges", "method": {"name": "r²SCAN with spin–orbit coupling", "program": "dft", "known_error": "In our tests on 11 semiconductors with no atom heavier than tellurium, r²SCAN's split-off energies were typically 5% under the measured ones (in Carrier and Wei, arXiv:cond-mat/0403409), while its gaps are usually too narrow, and its spin splittings have had only one test against measurement (Sakano et al., arXiv:1205.3005)."}, "notes": ["The bands, and so the gap, were made self-consistent with spin–orbit coupling, with no atom moved.", "The crystal has an inversion, which with time reversal keeps every level twofold, so no band's spins are split.", "Coordinates of k are in the reciprocal axes of the conventional cell.", "The remaining notes are on the crystal's structure and ground state.", "In a crystal of molecules, the gap in r²SCAN+rVV10 was typically 35 to 45% narrower than by G₀W₀ in our tests."], "structure": {"cell": {"a": 9.621, "b": 6.396, "c": 10.632, "beta": 101.9}, "sites": [["C", "4e", 0.0497, 0.0826, 0.4777], ["C", "4e", 0.1869, 0.6218, 0.3988], ["C", "4e", 0.2899, 0.7162, 0.8683], ["C", "4e", 0.339, 0.1477, 0.8344], ["C", "4e", 0.4362, 0.5251, 0.3075], ["H", "4e", 0.0783, 0.6803, 0.3768], ["H", "4e", 0.1232, 0.1835, 0.8404], ["H", "4e", 0.1541, 0.0299, 0.7218], ["H", "4e", 0.2143, 0.5729, 0.4994], ["H", "4e", 0.2542, 0.6645, 0.768], ["H", "4e", 0.2939, 0.5815, 0.9317], ["H", "4e", 0.3366, 0.2251, 0.266], ["H", "4e", 0.3721, 0.2054, 0.9326], ["H", "4e", 0.4073, 0.5702, 0.2054], ["H", "4e", 0.454, 0.5293, 0.6716], ["O", "4e", 0.0123, 0.1434, 0.3626], ["O", "4e", 0.1573, 0.1414, 0.5565], ["O", "4e", 0.4305, 0.7025, 0.387], ["N", "4e", 0.1927, 0.0654, 0.8183]], "relaxed_in": "r²SCAN+rVV10", "starting_structure": "a measured one from the Crystallography Open Database"}, "values": {"r²SCAN_gap_without_the_coupling_eV": 4.07, "r²SCAN_gap_with_the_coupling_eV": 4.07, "valence_top_at": "near k = (0.5, 0.33, −0.04)", "conduction_bottom_at": "zone-boundary point k = (0.5, 0.5, −0.5)", "valence_spin_splitting_meV": 0, "valence_spin_splitting_coefficient_α_eV_Å": 0, "conduction_spin_splitting_meV": 0, "conduction_spin_splitting_coefficient_α_eV_Å": 0}, "ground_state": {"method": "r²SCAN+rVV10", "program": "dft", "energy_above_hull_meV_per_atom": 166, "magnetic_order": "none"}, "notes_on_the_results": {"notes": ["Without the coupling, neither edge is a threefold level that lies clear of the other bands, so no split-off energy is given."]}, "run_times": {"this_property": ["r²SCAN single point, 2 runs (76 atoms): 16 s (18 k-points) and 25 s (60 k-points) on 16 vCPUs (Intel Xeon).", "r²SCAN single point with band energies, 2 runs (76 atoms, 18 k-points): 18 s (bands at 40 k-points) and 42 s (bands at 46 k-points) on 16 vCPUs (Intel Xeon).", "r²SCAN+SOC single point with band energies (76 atoms, 18 k-points, with a search for the band edges over many further k-points): 52 s on 16 vCPUs (Intel Xeon).", "Together these used 41 vCPU-minutes."]}}